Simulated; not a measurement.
{"formula": "LiSmCu2P2", "space_group": "P-3m1", "property": "Seebeck coefficient against doping and temperature", "of": {"carriers": "holes"}, "method": {"name": "Boltzmann equation at a constant relaxation time, on HSE06's bands without spin–orbit coupling, as our own script fitted them to its levels and r²SCAN's", "program": "Our DFT code and BoltzTraP2 26.3.1", "known_error": "In our tests on five undoped semimetals at 300 K, it had the wrong sign in two, and missed the measured coefficients by 8 to 79 μV/K, while it gave another, Fe₂VAl, a false gap of about 1 eV. In later tests with our DFT code on ScAs and WSi₂, whose bands overlap by over 1 eV, it had the right signs, and missed their small coefficients by up to 7 μV/K. Our only test on a doped crystal whose bands overlap by over 0.1 eV in r²SCAN was Cu₃SbSe₄, which is really a semiconductor, and there it missed measured coefficients by up to 370 μV/K. Those tests were with spin–orbit coupling."}, "notes": ["Each mass is that of one parabolic band with as many holes and the same conductivity or Seebeck coefficient. Those are of the holes alone, and count the undoped crystal's own among them.", "The values without an axis are for grains of all orientations side by side.", "While one sign of carrier conducts, the coefficient depends on how the relaxation time changes with energy, and not on its length. The second set of values has scattering in proportion to the density of states, which in doped crystals missed measurements by more, nearly always falling short, and sometimes had the wrong sign. Among undoped semimetals it had the measured sign in CoSi, NbP, NbAs, TaAs and ScAs, but on r²SCAN's bands not in Fe₂VAl.", "Doping only moves the Fermi level in the static crystal's bands, which is crude at 10²¹ per cm³. Phonon drag and polarons are left out, and whether the crystal can be so doped or so heated isn't calculated.", "The remaining notes are on the crystal's structure and ground state.", "Sm is calculated as trivalent, with its 4f electrons held in the core, so their moment and levels are left out. Its PAW file is pslibrary's, regenerated with an added f projector that was set by agreement with VASP."], "caution": "Some of these results are doubtful; see the notes after them.", "structure": {"cell": {"a": 3.991, "c": 6.677}, "sites": [["Li", "1a", 0, 0, 0], ["Sm", "1b", 0, 0, 0.5], ["Cu", "2d", "1/3", "2/3", 0.1643], ["P", "2d", "1/3", "2/3", 0.769]], "relaxed_in": "r²SCAN", "starting_structure": "a calculated one from the Materials Project"}, "values": {"net_doping_per_cm3": [1e+18, 1e+19, 1e+20, 1e+21], "seebeck_coefficient_microvolt_per_K": {"300 K": [-9, -8, -6, 23], "600 K": [-14, -13, -8, 42], "900 K": [-14, -13, -6, 56]}, "seebeck_coefficient_with_scattering_by_density_of_states_microvolt_per_K": {"300 K": [-8, -8, -8, 8], "600 K": [-13, -12, -12, 15], "900 K": [-13, -13, -12, 15]}, "seebeck_coefficient_by_axis_microvolt_per_K": {"a": {"300 K": [-1, 0, 2, 22], "600 K": [2, 2, 7, 41], "900 K": [6, 7, 14, 57]}, "c": {"300 K": [-21, -21, -21, 27], "600 K": [-37, -37, -36, 43], "900 K": [-45, -45, -41, 53]}}, "conductivity_over_relaxation_time_1e18_per_ohm_m_s": {"300 K": [59, 59, 57, 89], "600 K": [61, 61, 59, 89], "900 K": [65, 64, 63, 92]}, "conductivity_over_relaxation_time_by_axis_1e18_per_ohm_m_s": {"a": {"300 K": [54, 54, 55, 100], "600 K": [56, 56, 57, 100], "900 K": [60, 60, 60, 100]}, "c": {"300 K": [69, 68, 62, 67], "600 K": [71, 70, 64, 68], "900 K": [74, 74, 69, 72]}}, "undoped_seebeck_coefficient_microvolt_per_K": {"300 K": -9, "600 K": -14, "900 K": -14}, "undoped_seebeck_coefficient_with_scattering_by_density_of_states_microvolt_per_K": {"300 K": -8, "600 K": -13, "900 K": -14}, "undoped_seebeck_coefficient_by_axis_microvolt_per_K": {"a": {"300 K": -1, "600 K": 2, "900 K": 6}, "c": {"300 K": -21, "600 K": -37, "900 K": -45}}, "undoped_conductivity_over_relaxation_time_1e18_per_ohm_m_s": {"300 K": 59, "600 K": 61, "900 K": 65}, "undoped_conductivity_over_relaxation_time_by_axis_1e18_per_ohm_m_s": {"a": {"300 K": 54, "600 K": 56, "900 K": 60}, "c": {"300 K": 69, "600 K": 71, "900 K": 74}}, "undoped_carriers_of_each_sign_per_cm3": {"300 K": 2.1e+20, "600 K": 2.3e+20, "900 K": 2.6e+20}, "fermi_level_below_the_valence_band_top_eV": {"300 K": [0.32, 0.33, 0.36, 0.65], "600 K": [0.32, 0.33, 0.36, 0.65], "900 K": [0.32, 0.33, 0.36, 0.64]}, "conductivity_mass_in_electron_masses": {"300 K": [0.25, 0.25, 0.26, 0.32], "600 K": [0.26, 0.26, 0.27, 0.32], "900 K": [0.27, 0.27, 0.28, 0.33]}, "seebeck_mass_in_electron_masses": {"300 K": [0.39, 0.39, 0.42, 0.79], "600 K": [0.43, 0.44, 0.47, 0.79], "900 K": [0.49, 0.5, 0.53, 0.8]}, "highest_power_factor_over_relaxation_time_1e10_W_per_m_K2_s": {"300 K": 4.8, "600 K": 16, "900 K": 29}, "doping_at_that_power_factor_per_cm3": {"300 K": 1e+21, "600 K": 1e+21, "900 K": 1e+21}, "seebeck_coefficient_at_that_power_factor_microvolt_per_K": {"300 K": 23, "600 K": 42, "900 K": 56}, "overlap_of_these_bands_eV": 0.58}, "ground_state": {"method": "r²SCAN", "program": "our DFT code", "energy_above_hull_meV_per_atom": 0, "magnetic_order_without_4f_moments": "none"}, "notes_on_the_results": {"notes": ["The bands are r²SCAN's, corrected by a fit to HSE06's own levels at 61 k-points. Near the edges the fit misses a point that is left out of it by about 1 meV, on average.", "The bands have an overlap of 0.58 eV, against an overlap of 0.75 eV in r²SCAN. A narrow gap or an overlap can change much with the method, and these results with it. The 4f electrons of Sm are held in the core. That leaves out their moments, which would scatter the carriers, and their levels, which may lie in the gap and trap them.", "Within 0.3 eV of their top, the valence bands have maxima at Γ (one valley, shared by 2 bands).", "These bands leave out spin–orbit coupling, which our DFT code can't give with the PAW files that we made to hold 4f in the core. It would change the coefficient wherever it splits or moves a band's edge, and may well split the holes', which several bands share. In VASP's r²SCAN, the bands have an overlap of 0.74 eV with it, and an overlap of 0.74 eV without.", "BoltzTraP2 interpolated the bands from 742 k-points that symmetry leaves distinct, and misses further points in and around the overlap by about 5 meV.", "If the real crystal has a gap, even HSE06 may leave it too narrow or closed, since the structure was relaxed without one, which can move the bonds that set it.", "The undoped crystal's own electrons and holes change the coefficient by 10 μV/K or more up to 10²⁰ per cm³ at 300 K, up to 10²⁰ at 600 K and up to 10²¹ at 900 K, and the second set's often at heavier doping and lower temperature too. Those values, of which some even have their sign reversed, hang on the overlap, and on giving electrons and holes the same relaxation time.", "The undoped values hang on the overlap, and the coefficient above all on the assumption that electrons and holes have the same relaxation time.", "The highest power factor is sought among the dopings of 10¹⁷ to 10²¹ per cm³ that give the coefficient the carriers' own sign, and leave the Fermi level within 0.5 eV of the overlap. At 300, 600 and 900 K it is still rising at one of those limits. At 300, 600 and 900 K its coefficient is under 100 μV/K in size, so the carriers' own conduction of heat would leave a poor thermoelectric."]}, "run_times": {"this_property": ["Our DFT code, r²SCAN single point with band energies, 7 runs (6 atoms, 648 k-points): from 10 s (bands at 13 k-points) to 20 s (bands at 255 k-points) on 4 vCPUs (AMD EPYC), summing to 1.7 min.", "Gaussian-process model of a hybrid's correction to the bands, 3 runs: 2 s each on 4 vCPUs (AMD EPYC), summing to 6 s.", "Our DFT code, HSE06 single point with band energies, 2 runs (6 atoms, 81 k-points, light settings): 66 s (bands at 20 k-points) and 2.0 min (bands at 28 k-points) on 16 vCPUs (AMD EPYC).", "BoltzTraP2, band interpolation and Boltzmann transport (6 atoms, 6 bands, 742 irreducible k-points): 43 s on 4 vCPUs (AMD EPYC).", "BoltzTraP2, band interpolation and search for valleys (6 atoms, 6 bands, 742 irreducible k-points): 38 s on 4 vCPUs (AMD EPYC).", "Together these used 63 vCPU-minutes."]}}